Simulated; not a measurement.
{"formula": "Ce2O3", "space_group": "P-3m1", "property": "relaxed structure and ground state", "method": {"name": "r²SCAN+rVV10", "program": "dft", "in_general": "The crystal is relaxed with density functional theory in a plane-wave PAW code, using r²SCAN+rVV10, with spin. That is r²SCAN, a meta-GGA functional, with the nonlocal rVV10 term for dispersion forces. DFT starts from a learned potential's guess (PET-MAD or PET-OMat) where that lies near the starting structure, and from the starting structure too where the guess goes far. A few collinear magnetic orders are tried wherever a moment survives, and the relaxation keeps the starting symmetry unless such an order lowers it. All this is at 0 K, for perfectly ordered crystals, without zero-point energy, spin–orbit coupling or a Hubbard U.", "caveats": ["A structure of 1926 has it in P321. This is the accepted one, in P-3m1."]}, "notes": ["r²SCAN leaves the 4f electron of trivalent Ce at the Fermi level, which can make an insulator a metal. A partly filled 4f shell has several states in r²SCAN, and a calculation can end in one that is up to 0.1 eV per atom above the lowest."], "caution": "Some of these results are doubtful; see the notes after them.", "values": {"volume_Å3_per_atom": 15.53, "density_g_per_cm3": 7.02, "formation_energy_eV_per_atom": -3.661, "cohesive_energy_eV_per_atom": 7.11, "band_gap_eV": 0.51, "least_direct_gap_eV": 0.51, "magnetic_order": "antiferromagnetic", "net_spin_moment_μB_per_formula_unit": 0.0, "largest_atomic_spin_moment_μB": 0.89}, "structure": {"cell": {"a": 3.863, "c": 6.01}, "sites": [["Ce", "2d", "1/3", "2/3", 0.2446], ["O", "1a", 0, 0, 0], ["O", "2d", "1/3", "2/3", 0.6463]], "relaxed_in": "r²SCAN+rVV10", "starting_structure": "a calculated one from the Materials Project", "before_relaxation": {"space_group": "P-3m1", "cell": {"a": 3.871, "c": 5.896}, "sites": [["Ce", "2d", "1/3", "2/3", 0.2387], ["O", "1a", 0, 0, 0], ["O", "2d", "1/3", "2/3", 0.6489]]}}, "notes_on_the_results": {"notes": ["Relaxed Ce₂O₃: space group P-3m1, 5 atoms in the primitive cell, 15.53 Å³ per atom, 7.02 g/cm³", "Neighbours: Ce has 7 O (3 at 2.32, 1 at 2.41 and 3 at 2.67 Å) [1 more O at 3.60 Å]. O1 has 6 Ce at 2.67 Å. O2 has 4 Ce (3 at 2.32 and 1 at 2.41 Å). The shortest Ce–Ce distance is 3.69 Å.", "Formation energy: −3.661 eV per atom, from fcc Ce (space group Fm-3m) and O₂ molecules.", "Magnetism: antiferromagnetic, with no net moment. Spins are opposed in all of the Ce–Ce pairs at 3.69 Å and in all at 3.79 Å. The spins form alternating (001) layers, 3.1 Å apart. The pairs that O bridges at over 140° are Ce–O–Ce at 5.34 Å (180°), all opposed. The moments within atomic spheres, whose radii are about 0.4 of each atom's shortest bond and so grow with it, are Ce ±0.89 μB.", "This is the lowest state found from 21 collinear starts. On one structure close to the final one, rougher runs with fewer k-points give the states these energies in meV per Ce, by the share of Ce–Ce pairs that are opposed: none at 3.69 Å, all at 3.79 Å and none at 5.34 Å, −4.0; this order (all at 3.69 Å, all at 3.79 Å and all at 5.34 Å), −4.0; 2/3 at 3.69 Å, 2/3 at 3.79 Å and none at 5.34 Å, −1.2; parallel, 0. With each relaxed and with the full k-points, this state lies 2.8 meV per Ce below parallel spins. The list leaves out further states, from +1.7 up. In the list, the state at 0 is a metal.", "The starting symmetry leaves electrons in a partly filled degenerate level, so strains that split it were tried too, and led to this state.", "Parallel spins gain 119 meV per Ce on leaving the crystal's symmetry, under which the electrons share a degenerate level's orbitals equally. That comes from filling some of those orbitals rather than others, together with the distortion, and mostly from the filling if the atoms hardly move. The comparison of the orders allows for it.", "Spin–orbit coupling, which is left out here, splits an f shell's levels by itself, so the real crystal may have no such gain and no such distortion.", "That distortion strains the crystal by up to 0.2%, which is averaged out in the structure above.", "Band gap (r²SCAN+rVV10): 0.51 eV, direct, at K."]}, "run_times": {"this_calculation": ["r²SCAN+rVV10 single point, 14 runs: from 4 s (5 atoms, 288 k-points, light settings) to 89 s (5 atoms, 240 k-points, spin-polarised, light settings) on 4 vCPUs (AMD EPYC), summing to 6.3 min.", "r²SCAN+rVV10 single point, 13 runs (spin-polarised): from 8 s (10 atoms, 144 k-points, light settings) to 11 min (20 atoms, 252 k-points) on 16 vCPUs, summing to 22 min.", "r²SCAN+rVV10 relaxation, 5 runs (spin-polarised): from 34 s (5 atoms, 600 k-points, 9 steps) to 22 min (20 atoms, 72 k-points, 8 steps) on 16 vCPUs, summing to 41 min.", "r²SCAN+rVV10 relaxation, with its SCF unconverged, 4 runs (spin-polarised): from 56 s (10 atoms, 128 k-points) to 3.5 min (5 atoms, 480 k-points, 2 steps) on 16 vCPUs, summing to 7.6 min.", "r²SCAN+rVV10 single point with band energies (5 atoms, 480 k-points, bands at 390 k-points, spin-polarised): 38 s on 16 vCPUs (AMD EPYC).", "r²SCAN+rVV10 single point with band energies, 2 runs (5 atoms, 480 k-points, spin-polarised): 42 s (bands at 11 k-points) and 43 s (bands at 15 k-points) on 4 vCPUs (AMD EPYC).", "Together these used 20 vCPU-hours."]}}